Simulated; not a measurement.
{"formula": "BaAgRhF6", "space_group": "P312", "property": "effective masses", "method": {"name": "r²SCAN without spin–orbit coupling or phonons, as the bare bands' conductivity masses, averaged over each edge's carriers at 300 K", "program": "The DFT code and BoltzTraP2 26.3.1"}, "notes": ["A carrier's mass is the harmonic mean over directions.", "The distance to the next band is the least at one k-point, among the states within 0.1 eV of the edge.", "Coordinates of k are in the reciprocal axes of the conventional cell.", "The remaining notes are on the crystal's structure and ground state.", "r²SCAN puts Cu's and Ag's filled d levels too high, so such a compound's gap is typically 1 to 2 eV too narrow, and can close."], "caution": "Some of these results are doubtful; see the notes after them.", "values": {"electron_mass_mₑ": 6.1, "electron_masses_by_direction_mₑ": {"in the ab plane": 6.1, "along c": 6.2}, "electron_density_of_states_mass_mₑ": 8.3, "effective_density_of_conduction_states_at_300_K_per_cm3": 6e+20, "conduction_bottom_at": "near k = (0.33, 0.33, 0.05)", "distance_to_the_next_conduction_band_eV": 0.08, "hole_mass_mₑ": 37, "hole_masses_by_direction_mₑ": {"in the ab plane": 50, "along c": 24}, "hole_density_of_states_mass_mₑ": 34, "effective_density_of_valence_states_at_300_K_per_cm3": 5e+21, "valence_top_at": "L", "distance_to_the_next_valence_band_eV": 0.0}, "structure": {"cell": {"a": 5.883, "c": 5.257}, "sites": [["Ag", "1a", 0, 0, 0], ["Ba", "1d", "1/3", "2/3", 0.5], ["Rh", "1e", "2/3", "1/3", 0], ["F", "6l", 0.389, 0.0548, 0.7859]], "relaxed_in": "r²SCAN", "starting_structure": "a calculated one from the Alexandria database"}, "ground_state": {"method": "r²SCAN", "program": "dft", "energy_above_hull_meV_per_atom": 59, "magnetic_order": "none"}, "notes_on_the_results": {"notes": ["HSE06 puts the valence top near k = (0.33, 0.33, 0.05), so the holes' masses may differ from these.", "The gap of these bands, 2.59 eV, is well under HSE06's with spin–orbit coupling, 4.34, but HSE06 can overstate the gaps of such compounds, so either may be the nearer."], "on_the_method": {"known_error": "We have no test on bands as narrow as its electrons' and holes', whose masses depend strongly on the functional, and whose real carriers often hop as small polarons."}}, "run_times": {"this_property": ["r²SCAN single point with band energies, 3 runs (9 atoms, 80 k-points): from 8 s (bands at 2 k-points) to 16 s (bands at 52 k-points) on 4 vCPUs (AMD EPYC), summing to 34 s.", "r²SCAN single point with band energies, 3 runs (9 atoms, 80 k-points): from 9 s (bands at 189 k-points) to 20 s (bands at 320 k-points) on 16 vCPUs (AMD EPYC), summing to 49 s.", "BoltzTraP2, band interpolation and Boltzmann transport (9 atoms, 7 bands, 213 irreducible k-points): 8 s on 4 vCPUs (Intel Xeon).", "Together these used 16 vCPU-minutes."]}}